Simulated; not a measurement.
{"formula": "MgSiO3", "space_group": "Pbca", "property": "elastic stiffness", "method": {"name": "r²SCAN, from the stresses under strains of about 1% with the atoms relaxed, at 0 K", "program": "dft", "known_error": "In our tests of r²SCAN on semiconductors and insulators without moments, the bulk modulus was typically 6% from the measured one (167 crystals), and the shear modulus 4%, mostly too high (57)."}, "notes": ["The constants are the independent ones, in Voigt's notation, with x along a and y in the plane of a and b.", "The first three moduli are a polycrystal's, as Hill's means of Reuss's and Voigt's bounds, and they give the sound speeds and the Debye temperature. The hydrostatic bulk modulus is a single crystal's, in the limit of zero pressure. The minimum conductivity is Cahill's estimate of what vibrations alone would carry in the same solid fully disordered, at high temperature, and isn't the crystal's.", "An elastically stable crystal can still have unstable vibrations.", "The remaining notes are on the crystal's structure and ground state.", "The gap in r²SCAN is typically 20 to 30% too narrow, by our tests."], "structure": {"cell": {"a": 5.174, "b": 18.238, "c": 8.811}, "sites": [["Mg", "8c", 0.1359, 0.1241, 0.1543], ["Mg", "8c", 0.143, 0.1232, 0.5128], ["Si", "8c", 0.0497, 0.7284, 0.6582], ["Si", "8c", 0.2004, 0.0265, 0.8373], ["O", "8c", 0.0327, 0.6833, 0.1596], ["O", "8c", 0.0412, 0.6889, 0.4973], ["O", "8c", 0.1062, 0.5525, 0.6939], ["O", "8c", 0.1674, 0.1969, 0.7213], ["O", "8c", 0.1882, 0.5674, 0.9827], ["O", "8c", 0.1987, 0.5623, 0.3402]], "relaxed_in": "r²SCAN", "starting_structure": "a measured one from the Crystallography Open Database"}, "values": {"bulk_modulus_GPa": 109, "shear_modulus_GPa": 79.0, "young_modulus_GPa": 191, "poisson_ratio": 0.21, "elastically_stable": true, "elastic_constants_GPa": {"C11": 214, "C12": 57.0, "C13": 48.9, "C22": 240, "C23": 75.0, "C33": 177, "C44": 82.0, "C55": 86.7, "C66": 79.3}, "density_g_per_cm3": 3.21, "hydrostatic_bulk_modulus_GPa": 108, "bulk_modulus_bounds_GPa": [108, 110], "shear_modulus_bounds_GPa": [78.3, 79.6], "universal_anisotropy_index": 0.1, "bulk_over_shear_modulus": 1.38, "young_moduli_along_x_y_z_GPa": [195, 201, 149], "linear_compressibilities_along_x_y_z_per_TPa": [3.2, 2.21, 3.83], "longitudinal_sound_speed_km_per_s": 8.18, "transverse_sound_speed_km_per_s": 4.96, "mean_sound_speed_km_per_s": 5.48, "debye_temperature_K": 748, "minimum_lattice_thermal_conductivity_W_per_m_K": 2.1}, "measured": ["The measured bulk modulus is 107.6 GPa, an adiabatic modulus, at room temperature, by Brillouin scattering, on a single crystal (Jackson et al., American Mineralogist, 1999).", "The measured isotropic shear modulus is 76.8 GPa, at room temperature, by Brillouin scattering, on a single crystal (Jackson et al., American Mineralogist, 1999).", "The measured longitudinal speed of sound is 8.11 km/s, at room temperature, by Brillouin scattering, on a single crystal (Jackson et al., American Mineralogist, 1999).", "The measured transverse speed of sound is 4.9 km/s, at room temperature, by Brillouin scattering, on a single crystal (Jackson et al., American Mineralogist, 1999).", "The measured Debye temperature is 732 K, from the elastic constants, on a single crystal (assessed by Robie, USGS Open-File Report 88-663, 1988).", "The measured elastic constants include C₁₁ = 216 GPa, C₁₂ = 56 GPa, C₁₃ = 50 ± 3 GPa, C₃₃ = 171 GPa, C₄₄ = 77 GPa and C₆₆ = 79 GPa, at room temperature, by Brillouin scattering, on a single crystal (Jackson et al., American Mineralogist, 1999). In this crystal's measurements the axes have been renamed where needed, so that they should be the calculated cell's. The papers may name them otherwise.", "Crystals usually soften as they warm, so a modulus that is measured at room temperature tends to lie below the true one at 0 K.", "Measured: Debye temperature 719 K (enstatite).", "Measured: Debye temperature 731 K (enstatite, from elastic constants, from room-temperature mean sound velocity).", "Measured: Poisson's ratio 0.215 (295 K, Voigt-Reuss-Hill average of measured elastic constants).", "Measured on MgSiO3 (phase not stated): Young's modulus 90 GPa (ceramic).", "Measured: bulk modulus 106 GPa (enstatite (orthopyroxene)).", "Measured: bulk modulus 108 GPa (pyroxene (enstatite)).", "Measured: bulk modulus 107.8 GPa (enstatite (orthorhombic pyroxene), single crystal, 298 K, adiabatic).", "Measured: density 3190 kg/m³, or 3.19 g/cm³ (enstatite).", "Measured: density 3.21 g/cm³ (enstatite, specific gravity).", "Measured: density 3190 kg/m³ (enstatite).", "Measured: longitudinal speed of sound 8.08 km/s (enstatite).", "Measured: mean speed of sound 5.376 km/s (measured elastic constants).", "Measured: shear modulus 75.7 GPa (enstatite (orthorhombic pyroxene), single crystal, 298 K, isotropic average).", "Measured: transverse speed of sound 4.87 km/s (pyroxene (enstatite))."], "ground_state": {"method": "r²SCAN", "program": "dft", "energy_above_hull_meV_per_atom": 0, "magnetic_order": "none"}, "run_times": {"this_property": ["r²SCAN relaxation in a fixed cell for the elastic constants, 4 runs (80 atoms, 24 k-points, 5 steps): 4 to 5 s each on one H100 GPU, summing to 19 s.", "r²SCAN relaxation in a fixed cell for the elastic constants, 2 runs (80 atoms, 24 k-points, 5 steps): 61 to 90 s each on 16 vCPUs.", "r²SCAN relaxation in a fixed cell for the elastic constants (80 atoms, 24 k-points, 1 step): 72 s on 4 vCPUs (Intel Xeon 6975P-C).", "Together these used 45 vCPU-minutes and 19 s of an H100."]}}